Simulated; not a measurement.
{"formula": "Cu3V2O8", "space_group": "P2_1/c", "property": "magnetic ordering temperature, exchange couplings and magnons", "method": {"name": "r²SCAN fit to collinear orders' energies, with a classical Monte Carlo", "program": "The DFT code and UppASD 6.0.2", "known_error": "On insulators in our tests, it came within a quarter of the measured ordering temperature for 8 of 17, and was mostly too high."}, "notes": ["The couplings are from the energies of collinear orders, with the relaxed crystal held. 24 runs were made, in cells of up to 52 atoms. The k-meshes have 16 to 45 points.", "The Curie–Weiss temperature is much rougher than an ordering temperature, and can have the wrong sign where couplings compete.", "With the same couplings, quantum spins S would have mean-field and Curie–Weiss temperatures (S + 1)/S times as large as these classical ones.", "An element's sites are numbered as they come in the structure.", "The remaining notes are on the crystal's structure and ground state.", "r²SCAN can choose the wrong magnetic order, or give one to a crystal that really has none."], "caution": "Some of these results are doubtful; see the notes after them.", "values": {"neel_temperature_K": null}, "structure": {"cell": {"a": 6.225, "b": 7.925, "c": 6.446, "beta": 110.2}, "sites": [["Cu", "2a", 0, 0, 0], ["Cu", "4e", 0.263, 0.2434, 0.3946], ["V", "4e", 0.2543, 0.6168, 0.1466], ["O", "4e", 0.0242, 0.7374, 0.5475], ["O", "4e", 0.2313, 0.0104, 0.8595], ["O", "4e", 0.2481, 0.0046, 0.4323], ["O", "4e", 0.4939, 0.224, 0.2636]], "relaxed_in": "r²SCAN", "starting_structure": "a measured one from the Crystallography Open Database"}, "ground_state": {"method": "r²SCAN", "program": "dft", "energy_above_hull_meV_per_atom": 1, "magnetic_order": "antiferromagnetic"}, "notes_on_the_results": {"notes": ["This fit gave KCuF₃ five times its measured temperature, so with spins on Cu none of the figures below is given as a value.", "They are fitted to E = −Σ J e·e over pairs of unit vectors, so a positive J favours parallel spins. There are 16 couplings, out to 6.0 Å, which take in those of longer bonds. Of the couplings, 5 are too small to tell from none, and taken as none. The fit misses the energies by 0.23 meV per spin, where those energies span 16 meV per spin. So large a misfit could hide weak couplings that matter, so the results are rough. The spins are Cu1 1.0 and Cu2 1.0 μB, by the orders' net moments.", "The chief couplings in meV, each with the first atom's number of such neighbours and how their spins lie: Cu1–Cu2 +3.29 (2 at 2.84 Å, parallel), −5.42 (2 at 3.16 Å, opposed), +0.37 (2 at 4.85 Å, parallel), −0.49 (2 at 5.10 Å, opposed), +0.35 (2 at 5.26 Å, opposed); Cu2–Cu2 −5.01 (2 at 3.22 Å, opposed), +1.24 (1 at 4.76 Å, parallel), −0.47 (2 at 5.07 Å, opposed), −2.56 (1 at 5.53 Å, parallel), +0.48 (2 at 5.63 Å, opposed), −2.44 (1 at 5.67 Å, parallel).", "All of one atom's couplings add up to: Cu1 +18.4, Cu2 +15.5 meV. In such a sum each counts as positive where it favours this order. In the model, parallel spins lie 14 meV per spin above this order, with the structure held.", "Cooled in UppASD, the model ends in a spiral or canted state, 0.11 meV per spin below this order. That gain is 1.3% of the cooled state's energy. In that state the Cu2–Cu2 pairs at 5.53 Å that are parallel in this order have a mean cosine of +0.27, and the Cu2–Cu2 pairs at 5.67 Å that are parallel in this order have a mean cosine of +0.27. The gain is under twice what the fit misses its own energies by, so it doesn't show which state is really lower.", "In a classical Monte Carlo (UppASD) the cooled state orders at 17 K, against 64 K in mean field. That state isn't the collinear order that was calculated. The Curie–Weiss temperature is −45 K.", "The remaining notes are on the crystal's structure and ground state.", "Without a U, the gap in r²SCAN of a compound with moments on an open d shell can be several times too narrow."]}, "run_times": {"this_property": ["r²SCAN single point, 24 runs (spin-polarised): from 22 s (26 atoms, 45 k-points) to 2.5 min (52 atoms, 24 k-points) on 16 vCPUs, summing to 21 min.", "UppASD, classical Heisenberg Monte Carlo temperature scan with the model's ground state (6 spins and 38 couplings per cell, supercells of some thousands of spins): 44 s on 16 vCPUs (AMD EPYC).", "Together these used 5.9 vCPU-hours."]}}